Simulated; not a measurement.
{"step": "Ru(Me-amd)* → Ru(CH3NC(CH3)NCH2)* + H*", "abbreviations": {"Me-amd": "N,N'-dimethylacetamidinate, C4H9N2"}, "face": "RuAl(110)", "about": "Part of a network of reactions for the thermal atomic layer deposition of RuAl on itself. The slab was cut from the crystal at rev-vdW-DF2's lattice (a = 2.993 Å), and is 6.3 Å thick, with its lowest 50% of atoms held and Al and Ru outermost. In rev-vdW-DF2 its surface energy is 42% above that of the lowest face that was tried, (100), at chemical potentials midway between those of the film's equilibria with its two neighbouring solids. In rev-vdW-DF2's tests of this slab with Cl, CO and an adatom, a finer k-mesh than the energies' moved an energy of adsorption by up to 0.007 eV (0.4%), a wider cell (where the site was the same) by 0.01 eV (0.6%), and more held layers by 0.05 eV (2.7%), where the percentages are of those energies' mean size. The clean slab has no moment in rev-vdW-DF2, but r²SCAN+rVV10 has a magnetic state that is 1 meV an atom lower, which isn't used.", "method": "Plane-wave PAW DFT in our DFT code. rev-vdW-DF2 made the structures and vibrations, from starts that learned potentials proposed, and r²SCAN+rVV10, optB88-vdW and RPBE are single points on those structures. optB88-vdW is close kin to rev-vdW-DF2, so their agreement shows little, and RPBE has no dispersion, so it binds large fragments too weakly. A star marks what is adsorbed. Each fragment is alone in its cell on a clean face, where a film that grows is crowded and rough. Energies are electronic, with no zero-point energy unless they say so. The slab is Al32Ru32, with its lowest 32 atoms held, in a cell of 1.01 nm² by 25 Å, with a dipole correction. Its k-mesh is 2×2 shifted for structures and 3×3 for energies, which are extrapolated from a Gaussian smearing of 0.2 eV. Each energy had a search for lower electronic states. rev-vdW-DF2's also tested for a magnet, and the other methods have spin only where it found one. Wavenumbers are with the slab held still, so by the reduced mass the stretch of a bond to one of its atoms is too low, by up to about half where that atom is much the lighter. Reactants and products are each at their lowest found, and apart, from runs that aren't among those timed here. Atoms count as bonded within 1.22 times the sum of their covalent radii plus 0.1 Å, and hollows of different stacking aren't told apart.", "search": "The learned potential PET-MAD began 18 scans and 40 guesses with the bonds half made, and refined the lowest, which it also tried at 24 other places. Another learned potential climbed from 32 copies of the lowest tops. DFT tried 3 of the lowest paths, and a lower one may exist. Moves between sites and conformers are taken to be faster than the step. One calculator jumped between all these structures, which is the likely cause of any warning on its trajectory's energy.", "known_errors": ["Against 15 barriers of small molecules on Ru, Rh, Ir and NiAl, derived from measurements (three are those of functionals that match molecular beams, one of them RPBE), the mean absolute error was 0.41 eV (46% of the mean size) in rev-vdW-DF2, 0.50 (55%) in r²SCAN+rVV10, 0.35 (39%) in optB88-vdW and 0.16 (18%) in RPBE. On average rev-vdW-DF2 put the 7 from the gas 0.56 eV (77%) too low, the 5 splittings on the surface 0.29 eV (31%) too low and the 3 recombinations 0.28 eV (22%) too high. In rev-vdW-DF2, 29 differences between them of over 0.2 eV (0.87 on average) were 58% off, and 86% had the right sign. So rev-vdW-DF2 missed our pass mark (0.2 eV and 25%, with differences under 50% off and 85% right in sign). RPBE met it. Trends between faces are barely tested. No measured case had a halogen, a precursor or a large ligand, or was on Mo or a silicide.", "In all 26 whole reactions that were checked against tabulated enthalpies (of metal halides, carbonyls and RuO₄), all four methods put the way from the gaseous precursor to the film too far uphill, by a mean 1.6 to 1.9 eV a molecule (47% to 57% of the mean size). Their spread doesn't show this error, and how it's shared among the steps is unknown.", "A random 162 steps were searched again on PET-MAD alone, about three times as hard and from another seed. In rev-vdW-DF2 its top was over 0.1 eV lower (about 14% of a typical barrier) in 24, and that much higher in 11. Only 10 of the lower ones were converged saddles that lead to the products, and those were at most 0.5 eV lower.", "As a test of the program alone, VASP made r²SCAN+rVV10 single points on the same structures for 1099 steps of smaller fragments without spin. Its barriers differed from our DFT code's by a mean 0.004 eV (0.6% of their mean size), and by at most 0.03."], "outcome": "The top is a saddle that was converged on DFT's forces, with a negative curvature along its mode. DFT relaxations from its two sides gave the structures before and after it. Those could stop at 0.05 eV/Å, so either may be a shelf and no true minimum.", "top_above_the_reactants_eV": {"rev-vdW-DF2": 0.49, "r²SCAN+rVV10": 0.44, "optB88-vdW": 0.62, "RPBE": 1.33, "range": "0.89 eV, 124% of their mean size (0.18 eV without RPBE)"}, "reaction_energy_eV": {"rev-vdW-DF2": -0.43, "r²SCAN+rVV10": -0.6, "optB88-vdW": -0.26, "RPBE": 0.19, "range": "0.79 eV, 214% of their mean size (0.34 eV without RPBE)", "signs": "differ, but only by RPBE's"}, "rates": {"about": "By transition-state theory, at kT/h over the highest in free energy of the top and the two sides, with no tunnelling, diffusion or count of equivalent paths. Where two fragments meet, a constant is per site, and is to be multiplied by both coverages. The adsorbate's atoms vibrate harmonically on a rigid slab, with imaginary modes and those under 50 cm⁻¹ raised to that, which understates the entropy of what is loosely bound.", "°C": [200, 300, 400], "forward": {"rev-vdW-DF2_zero_point_change_to_the_top_eV": -0.15, "rev-vdW-DF2_prefactor_over_the_top_at_300_°C_per_s": "2.2e+10", "log10_rate_constant_per_s": {"rev-vdW-DF2": [6.7, 7.3, 7.8], "r²SCAN+rVV10": [7.3, 7.8, 8.2], "optB88-vdW": [5.3, 6.2, 6.8], "RPBE": [-2.2, 0.0, 1.5], "range": [9.5, 7.8, 6.7], "range_without_RPBE": [2.0, 1.6, 1.4]}}, "backward": {"rev-vdW-DF2_zero_point_change_to_the_top_eV": 0.04, "rev-vdW-DF2_prefactor_over_the_top_at_300_°C_per_s": "2.5e+12", "log10_rate_constant_per_s": {"rev-vdW-DF2": [2.2, 4.0, 5.3], "r²SCAN+rVV10": [0.9, 2.9, 4.4], "optB88-vdW": [2.6, 4.3, 5.6], "RPBE": [-0.2, 2.0, 3.6], "range": [2.8, 2.3, 2.0], "range_without_RPBE": [1.7, 1.4, 1.2]}}}, "in_rev-vdW-DF2": {"apart": {"Ru(Me-amd)*": "Ru to 2 Al and 2 Ru", "Ru(CH3NC(CH3)NCH2)*": "Ru to 2 Al and 2 Ru; C to 2 Ru; H to 1 Ru; N to 1 Al and 1 Ru", "H*": "H to 2 Ru"}, "along_the_path": {"before": {"eV_against_the_top_on_the_structures_mesh": -0.25, "parting_C13–H16_Å": 1.15, "bonded": "Ru to 1 Al and 2 Ru; C to 1 Ru; N to 1 Al and 1 Ru; H to 1 Ru"}, "top": {"eV_against_the_top_on_the_structures_mesh": 0.0, "parting_C13–H16_Å": 1.46, "bonded": "Ru to 1 Al and 2 Ru; C to 1 Ru (×2); N to 1 Al and 1 Ru; H to 1 Ru"}, "after": {"eV_against_the_top_on_the_structures_mesh": -0.88, "parting_C13–H16_Å": 2.66, "bonded": "Ru to 2 Al and 2 Ru; N to 1 Al and 1 Ru; C to 1 Ru; H to 1 Al and 2 Ru"}}, "at_the_top": {"bonds_to_the_slab_Å": {"Ru1–Ru(s)": [2.32, 2.44], "Ru1–Al(s)": [2.43], "C7–Ru(s)": [2.35], "N12–Al(s)": [2.0], "N12–Ru(s)": [2.19], "C13–Ru(s)": [2.28], "H16–Ru(s)": [1.66]}, "own_bonds_Å": {"Ru1–N6": 1.98, "C2–N6": 1.46, "N6–C7": 1.4, "C7–C8": 1.52, "C7–N12": 1.4, "N12–C13": 1.46}, "bader_charge_e": -1.12, "bader_charges_e": {"Ru1": -0.2, "C2": 0.3, "N6": -1.01, "C7": 0.68, "C8": 0.03, "N12": -1.24, "C13": 0.19}, "work_function_eV": {"clean": 4.91, "with_it": 3.88}, "d_band_centre_of_the_bonded_atoms_when_clean_eV": -0.83, "largest_move_of_a_slab_atom_Å": 0.2, "wavenumbers_cm-1": "807i 77 108 129 144 166 192 211 239 259 269 294 316 352 372 423 467 493 564 637 746 809 913 993 998 1050 1064 1103 1142 1199 1233 1271 1348 1377 1396 1412 1420 1433 1458 1909 2751 2897 2928 2958 2969 3009 3020 3050", "structure_Å": "Ru1 0.00 0.00 1.67; C2 1.11 -2.04 3.18; H3 1.41 -2.92 2.56; H4 1.50 -2.17 4.21; H5 0.01 -2.04 3.23; N6 1.57 -0.79 2.58; C7 2.94 -0.70 2.31; C8 3.85 -1.45 3.27; H9 3.58 -2.51 3.30; H10 3.78 -1.04 4.29; H11 4.89 -1.40 2.94; N12 3.41 0.46 1.69; C13 4.61 1.15 2.16; H14 5.06 0.62 3.01; H15 4.36 2.17 2.49; H16 5.97 1.16 1.62; Al(s) 1.21 -1.12 -0.11; Ru(s) -1.47 -1.03 0.01; Ru(s) 0.22 1.54 -0.05; Ru(s) 3.74 -1.03 0.13; Al(s) 2.77 1.46 0.08; Ru(s) 5.46 1.45 0.07"}}, "run_times": ["a search for a fragment's poses with the learned potential PET-MAD (80 atoms): 648 s on 16 vCPUs (AMD EPYC).", "a search for a step's saddles with the learned potential PET-MAD (80 atoms): 1,055 s on 16 vCPUs (Intel Xeon).", "rev-vdW-DF2 search for a saddle and its ends in our DFT code, with the learned potential PET-MAD choosing the steps, 2 runs (80 atoms): 352 to 638 s each on 16 vCPUs (AMD EPYC).", "rev-vdW-DF2 relaxation of a slab in our DFT code (64 atoms): 22 s on 16 vCPUs (AMD EPYC).", "rev-vdW-DF2 single point on a slab in our DFT code, with a search for lower electronic states, 3 runs (64 to 80 atoms): 15 to 615 s each on 16 vCPUs (AMD EPYC, Intel Xeon).", "r²SCAN+rVV10 single point on a slab in our DFT code, with a search for lower electronic states, 2 runs (64 to 80 atoms): 140 to 202 s each on 16 vCPUs (AMD EPYC, Intel Xeon).", "optB88-vdW single point on a slab in our DFT code, with a search for lower electronic states, 2 runs (64 to 80 atoms): 29 to 38 s each on 16 vCPUs (AMD EPYC).", "RPBE single point on a slab in our DFT code, with a search for lower electronic states, 2 runs (64 to 80 atoms): 23 to 24 s each on 16 vCPUs (AMD EPYC).", "searches for saddles and their ends with a learned potential, and not DFT (80 atoms): 33 s on one shared H100.", "rev-vdW-DF2 force constants of an adsorbate by finite differences in our DFT code, 3 runs (80 atoms): 420 to 636 s each on 16 vCPUs (AMD EPYC, Intel Xeon)."]}